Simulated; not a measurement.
{"material": "amorphous Al₇₁Mg₂₉ oxide", "nominal_atomic_percent": {"Al": 30.15, "Mg": 12.31, "O": 57.54}, "how_its_cells_were_made": "The learned potential PET-MAD-S 1.6 cooled 6 melts of about 99 atoms (starting temperature 3100 to 3300 K) at 69 to 72 K/ps, with its pressure corrected to DFT's, to 45% of their starting temperature, and then to 300 K in a few ps. VASP, in r²SCAN+rVV10 without spin, then relaxed each glass's atoms and volume at 0 K. Springs kept the hot anions from pairing. So fast a quench leaves more disorder than a real glass has, and the composition may really crystallise or unmix.", "cells": 6, "density": {"method": "The volume that VASP's r²SCAN+rVV10 gave after the learned potential's quench.", "known_error": "It was 4% from the measured density (root mean square) in 45 oxide glasses and dense films.", "g_per_cm3": 3.11}, "thermal_conductivity": {"method": "Calculated by the harmonic theory of Allen and Feldman, in r²SCAN+rVV10 without spin, by our plane-wave PAW DFT code. That relaxed each cell's atoms again at its volume, to 0.003 eV/Å, and found its force constants by perturbation theory, at 500 eV and Γ. They were interpolated to 4×4×4 wavevectors, with the long-ranged forces of the Born charges. A mode's diffusivity sums its couplings to the others by the heat flux, and we gave that sum's delta function a Gaussian's standard deviation of 1.4 to 1.5 meV, which is four spacings of the lower half of the modes. The modes have Bose–Einstein statistics, and the structure is frozen at every temperature. Anharmonicity, the long free paths of sound waves, any electrons' heat and a film's interfaces are left out.", "known_error": "It usually reads low, and it failed its check on films. For about 55 bulk oxide glasses at room temperature, it gave a median 0.8 of the measured value, and 0.65 to 1.1 for eight in ten. About a quarter of those were measured as diffusivities, which we multiplied by our own heat capacities. For 19 oxide and nitride films the median was 0.8 too, but that range was 0.5 to 1.6, and it predicted the changes between one laboratory's films no better than assuming none. In–Zn and In–Ga–Zn oxides read 0.45 to 0.75, and no oxide of Hf or Zr could be checked. Other temperatures are nearly unchecked, and the cold values can be much lower still, as Si₃N₄'s was at 100 K.", "numerical_tests": "In tests on three to fourteen oxide cells each, other k-points, a higher cutoff or HSE06 moved the value at 300 K by under 2%. Twice the atoms moved Al₂O₃'s by 2%, and SiO₂'s by −1 ± 8%. VASP's force constants, with our own sum, agreed within 3% in two cells.", "cautions": ["Some of these results are doubtful; see the notes after them."], "at_300_k_w_per_m_k": 1.53, "its_standard_error_over_the_cells": 0.02, "by_cell_at_300_k_w_per_m_k": {"1": 1.49, "2": 1.48, "3": 1.49, "4": 1.53, "5": 1.59, "6": 1.6}, "thermal_diffusivity_at_300_k_mm2_per_s": 0.605, "by_temperature_w_per_m_k": {"100 K": 0.596, "150 K": 0.944, "200 K": 1.21, "250 K": 1.39, "300 K": 1.53, "400 K": 1.7, "500 K": 1.8, "600 K": 1.86}, "notes_on_the_results": {"cautions": ["In cells 3 and 5, halving or doubling the Gaussian changes the value at 100 K by 10%."]}}, "minimum_thermal_conductivity": {"method": "Cahill and Pohl's formula, for comparison, with the speeds of sound from Voigt's averages of VASP's r²SCAN+rVV10 elastic constants. For those a learned potential proposed how the ions follow a strain.", "known_error": "For about 75 oxides and nitrides, the value at 300 K was a median 1.0 times the measured one, and 0.7 to 1.6 for eight in ten. Such cells' Young's moduli average about a fifth under the measured ones, so the speeds are probably a tenth low.", "longitudinal_and_transverse_speeds_km_per_s": [7.92, 4.33], "at_300_k_w_per_m_k": 1.4, "at_high_temperature_w_per_m_k": 1.9}, "thermodynamics": {"method": "Our harmonic sums over the same r²SCAN+rVV10 modes of our DFT code, at constant volume.", "known_error": "They weren't checked against measurements. They leave out anharmonicity, expansion, the glass transition and the configurational entropy.", "heat_capacity_j_per_g_k": {"100 K": 0.238, "150 K": 0.421, "200 K": 0.582, "250 K": 0.712, "300 K": 0.814, "400 K": 0.952, "500 K": 1.03, "600 K": 1.09}, "vibrational_entropy_at_300_k_j_per_k_and_mole_of_atoms": 13.8, "zero_point_energy_mev_per_atom": 86.9}, "vibrations": {"method": "Our sums over the same harmonic r²SCAN+rVV10 modes and Allen–Feldman diffusivities of our DFT code, with the cells pooled. A participation ratio is 1 where all atoms share a mode's energy equally.", "known_error": "They weren't checked against measurements. In four cells of various glasses, VASP's wavenumbers agreed within about 5 cm⁻¹ (root mean square). So small a cell describes the lowest band poorly, and overstates a localised mode's participation ratio.", "columns": ["per cent of the modes", "their mean diffusivity in mm²/s", "per cent of the conductivity at 300 K", "their mean participation ratio at Γ", "per cent of the infrared intensity at Γ, by the Born charges of every cell"], "by_wavenumber_per_cm": {"0 to 100": [2.4, 1.403, 8.3, 0.31, 0.6], "100 to 200": [11.3, 0.795, 21.3, 0.48, 3.0], "200 to 300": [15.2, 0.723, 24.3, 0.49, 5.7], "300 to 400": [15.2, 0.645, 19.5, 0.5, 9.8], "400 to 500": [13.5, 0.528, 12.3, 0.47, 12.8], "500 to 600": [11.9, 0.378, 6.5, 0.42, 17.4], "600 to 700": [10.8, 0.301, 3.8, 0.36, 18.8], "700 to 800": [9.1, 0.254, 2.2, 0.26, 17.0], "800 to 900": [7.7, 0.253, 1.4, 0.21, 11.4], "900 to 1000": [2.8, 0.257, 0.4, 0.1, 3.3], "1000 to 1100": [0.1, 0.151, 0.0, 0.02, 0.2]}}, "dielectric_response": {"method": "Perturbation theory in r²SCAN+rVV10 by our DFT code, on a shifted 2×2×2 mesh, with the ions' part from the harmonic modes at Γ. One soft mode can dominate that part in a cell, so these are medians over every cell.", "known_error": "These weren't themselves checked against measurements. In 356 oxide cells both constants were a median 2% above those of a method in VASP, whose static constant erred by about 25% against measured oxides. That one was 1.6 to 1.8 times too high for five of nine films with much La or Zr, and only 0.4 to 0.6 of the four highest measured constants, those of Nb₂O₅, SrTa₂O₆, LaLuO₃ and a bismuth borate.", "electronic_dielectric_constant": 2.81, "static_dielectric_constant": 9.19, "mean_born_charges_e": {"Al": 2.68, "Mg": 2.02, "O": -1.83}}, "run_times": ["r²SCAN+rVV10 relaxation, perturbation theory with a field and Allen–Feldman sums in our DFT code, 6 runs (99 to 101 atoms): 322 to 468 s each on 16 vCPUs (AMD EPYC, Intel Xeon)."]}